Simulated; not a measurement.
{"material": "amorphous Si₉₁Sr₉ oxide", "nominal_atomic_percent": {"O": 65.64, "Si": 31.27, "Sr": 3.09}, "how_its_cells_were_made": "The learned potential PET-MAD-S 1.6 cooled 6 melts of about 99 atoms (starting temperature 4200 to 4400 K) at 91 to 96 K/ps, with its pressure corrected to DFT's, to 45% of their starting temperature, and then to 300 K in a few ps. VASP, in r²SCAN+rVV10 without spin, then relaxed each glass's atoms and volume at 0 K. Springs kept the hot anions from pairing. So fast a quench leaves more disorder than a real glass has, and the composition may really crystallise or unmix.", "cell": "Number 3 of 6. One cell's values scatter about the glass's.", "atoms_in_the_cell": {"O": 65, "Si": 31, "Sr": 3}, "structure": {"method": "A learned potential's quench, last relaxed in r²SCAN+rVV10 by our DFT code.", "cubic_cell_side_angstrom": 11.203, "positions_angstrom": {"O": [[10.84, 9.79, 0.04], [5.24, 5.4, 8.8], [9.45, 6.83, 8.58], [10.65, 4.92, 9.79], [1.22, 0.08, 9.23], [2.3, 7.79, 2.91], [7.29, 0.36, 2.0], [10.84, 4.65, 5.57], [6.11, 7.53, 1.87], [5.41, 5.53, 0.35], [9.91, 7.28, 11.06], [5.44, 5.48, 5.92], [7.54, 5.22, 7.55], [9.34, 4.93, 3.42], [2.69, 1.48, 10.95], [9.88, 0.09, 1.94], [9.66, 0.28, 6.45], [3.12, 6.07, 10.2], [9.62, 9.35, 4.95], [4.77, 7.88, 4.03], [10.72, 9.42, 7.41], [4.04, 3.66, 10.44], [8.02, 3.02, 1.87], [4.5, 3.37, 4.66], [0.7, 10.8, 5.28], [0.64, 4.13, 3.17], [4.96, 1.22, 6.22], [7.25, 9.39, 6.27], [6.97, 7.65, 8.13], [0.03, 1.11, 0.02], [8.56, 9.26, 1.11], [1.42, 10.89, 1.82], [2.29, 0.81, 7.03], [5.32, 11.1, 11.09], [10.29, 4.26, 1.11], [3.78, 10.84, 8.95], [10.54, 3.29, 7.68], [3.41, 5.72, 4.24], [7.51, 8.02, 4.02], [5.94, 9.93, 3.28], [5.73, 3.37, 7.35], [9.2, 2.59, 5.47], [5.68, 1.36, 8.92], [0.63, 2.22, 5.6], [2.24, 9.42, 7.54], [1.0, 2.72, 9.47], [1.82, 3.68, 0.82], [5.74, 5.22, 3.12], [7.71, 0.49, 4.6], [2.99, 6.97, 7.82], [0.22, 6.58, 3.95], [7.83, 5.56, 1.42], [8.67, 7.16, 6.15], [4.77, 8.7, 6.97], [4.22, 2.43, 1.55], [7.46, 1.4, 7.06], [8.33, 0.36, 10.87], [10.9, 8.27, 2.1], [5.32, 1.1, 3.64], [2.67, 8.01, 5.46], [0.8, 7.12, 9.44], [6.26, 10.07, 8.68], [2.87, 1.18, 4.57], [0.98, 6.06, 1.44], [1.54, 4.9, 8.27]], "Si": [[3.26, 7.33, 4.14], [10.6, 3.14, 6.07], [8.48, 1.19, 5.83], [8.51, 10.93, 1.11], [5.94, 4.94, 7.4], [2.4, 10.88, 8.17], [3.2, 8.29, 6.95], [10.01, 8.58, 0.79], [5.94, 1.81, 7.39], [8.3, 8.5, 5.34], [8.85, 4.35, 1.95], [5.27, 11.08, 9.52], [10.82, 5.08, 4.04], [4.39, 1.77, 4.8], [8.19, 6.7, 7.62], [0.63, 4.47, 1.57], [2.1, 6.28, 8.95], [4.82, 4.94, 4.47], [6.64, 0.18, 3.45], [0.06, 11.06, 1.1], [6.27, 8.97, 7.5], [6.12, 8.32, 3.28], [3.21, 2.89, 0.44], [10.57, 10.15, 6.03], [10.51, 6.55, 9.75], [1.26, 1.36, 10.24], [0.31, 3.98, 8.79], [6.28, 5.91, 1.7], [1.59, 0.92, 5.57], [4.49, 5.21, 10.25], [0.81, 7.21, 2.58]], "Sr": [[6.52, 2.13, 0.33], [3.71, 11.2, 1.74], [9.8, 10.83, 9.08]]}}, "density": {"method": "The volume that VASP's r²SCAN+rVV10 gave after the learned potential's quench.", "known_error": "It was 4% from the measured density (root mean square) in 45 oxide glasses and dense films.", "g_per_cm3": 2.57}, "thermal_conductivity": {"method": "Calculated by the harmonic theory of Allen and Feldman, in r²SCAN+rVV10 without spin, by our plane-wave PAW DFT code. That relaxed the cell's atoms again at its volume, to 0.003 eV/Å, and found its force constants by perturbation theory, at 500 eV and Γ. They were interpolated to 4×4×4 wavevectors, with the long-ranged forces of the Born charges. A mode's diffusivity sums its couplings to the others by the heat flux, and we gave that sum's delta function a Gaussian's standard deviation of 1.5 meV, which is four spacings of the lower half of the modes. The modes have Bose–Einstein statistics, and the structure is frozen at every temperature. Anharmonicity, the long free paths of sound waves, any electrons' heat and a film's interfaces are left out.", "known_error": "It usually reads low, and it failed its check on films. For about 55 bulk oxide glasses at room temperature, it gave a median 0.8 of the measured value, and 0.65 to 1.1 for eight in ten. About a quarter of those were measured as diffusivities, which we multiplied by our own heat capacities. For 19 oxide and nitride films the median was 0.8 too, but that range was 0.5 to 1.6, and it predicted the changes between one laboratory's films no better than assuming none. In–Zn and In–Ga–Zn oxides read 0.45 to 0.75, and no oxide of Hf or Zr could be checked. Other temperatures are nearly unchecked, and the cold values can be much lower still, as Si₃N₄'s was at 100 K.", "at_300_k_w_per_m_k": 0.857, "along_x_y_and_z_at_300_k_w_per_m_k": [0.962, 0.824, 0.785], "by_temperature_w_per_m_k": {"100 K": 0.43, "150 K": 0.592, "200 K": 0.707, "250 K": 0.792, "300 K": 0.857, "400 K": 0.947, "500 K": 1.0, "600 K": 1.04}}, "dielectric_response": {"method": "Perturbation theory in r²SCAN+rVV10 by our DFT code, on a shifted 2×2×2 mesh, with the ions' part from the harmonic modes at Γ. One soft mode can dominate that part in a cell.", "known_error": "These weren't themselves checked against measurements. In 356 oxide cells both constants were a median 2% above those of a method in VASP, whose static constant erred by about 25% against measured oxides. That one was 1.6 to 1.8 times too high for five of nine films with much La or Zr, and only 0.4 to 0.6 of the four highest measured constants, those of Nb₂O₅, SrTa₂O₆, LaLuO₃ and a bismuth borate.", "electronic_dielectric_constant": 2.3, "static_dielectric_constant": 4.69, "mean_born_charges_e": {"O": -1.64, "Si": 3.21, "Sr": 2.41}}, "run_times": ["r²SCAN+rVV10 relaxation, perturbation theory with a field and Allen–Feldman sums in our DFT code (99 atoms): 348 s on 16 vCPUs (AMD EPYC)."]}